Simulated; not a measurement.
{"material": "bilayer Ta₃TeI₇", "family": "bilayers of layered halides, oxides and other crystals", "design": {"layer": "Ta3TeI7"}, "joint": "bilayer Ta₃TeI₇", "method": "Two layers in vacuum, at 0 K, with their atoms and lattice relaxed in r²SCAN+rVV10 (PAW, 500 eV, and 700 eV for the lattice). They are also pressed up to 1.2 Å closer and relaxed again, and the lower minimum is kept. Stiffnesses are those between the layers' centres of mass, with each plane of atoms free to move as a whole, and that for shear is the mean of two directions. The parted layers keep the joint's lattice. Where a crystal has two unlike gaps that alternate, only one is calculated. Band gaps are found on a k-mesh, where any spin–orbit shift is r²SCAN's, and any shift to HSE06 is interpolated from a mesh that may be coarser. Energies and forces have no spin–orbit coupling or dipole correction. No other stacking, magnetic order or charge-density wave is sought.", "check_against_measurements": {"summary": "The gap was compared with those of 43 bulk crystals (Crystallography Open Database), 36 of them with halogens outermost. On the 40 that gave a value it was 0.02 Å too wide on average, and 0.11 Å off in a change between two of them, against 1.0 Å for predicting none. Only three had gaps under 2 Å, which came out about 0.16 Å too narrow, and without them the error is 0.09 Å against 0.46. All but one had at most 8 atoms in a layer's cell, as only half of the list does. The comparison leaves out hydroxides, which are unchecked, and five layers with pnictogens outermost that had been compared earlier, one of which was 1.1 Å wider than its bulk crystal. The stiffnesses were compared with 13 crystals' each, nearly all from a bulk crystal's elastic constants or vibrations, which needn't be a bilayer's. A change in the shear stiffness was off by a factor of 2.3, against 2.7 for predicting none, and one in the normal stiffness by a factor of 2.6, which is no better than predicting none. Without that same pnictogen the factors are 1.5 and 1.9. The work of separation is unchecked.", "properties": {"gap between the layers": {"bar": "met", "least_change_taken_as_resolved": "0.35 Å"}}, "failed": {"normal stiffness": "an error in a change of 0.96 in the logarithm, against a bar of 0.25 and 0.88 for predicting no change"}}, "start": "The layers began as they lie in a library's structure of the crystal, in space group 186, which a learned potential had relaxed. Their gap began at 3.55 Å. Once relaxed, they were pressed 1.2 Å closer and relaxed again, which led to the same energy, within 0.002 J/m².", "spins": "The calculation has no spin polarisation, since parallel spins didn't lower the energy of one layer, as it began, by over 5 meV a cell.", "k_mesh": [8, 8], "values": {"normal_stiffness_GPa_per_nm": 46.3, "breathing_mode_per_cm": 22.5, "breathing_mode_share_of_rigid_motion": 1.0, "shear_stiffness_GPa_per_nm": 12.8, "shear_modes_per_cm": [11.8, 11.8], "gap_between_outermost_nuclei_angstrom": 3.114, "nearest_atoms": "Te–I", "nearest_distance_angstrom": 3.83, "work_of_separation_J_per_m2": 0.26, "rigid_pull_angstrom_and_J_per_m2": [[-0.3625, 0.047], [-0.1825, 0.0099], [-0.0025, 0.0], [0.1775, 0.0065], [0.3575, 0.0222], [0.5375, 0.0423], [0.7175, 0.0639], [0.8975, 0.085], [1.0775, 0.1047]], "one_layer_as_it_lies_in_the_joint": {"method": "HSE06 plus r²SCAN's spin–orbit shift", "band_gap_eV": 1.35}, "bilayer": {"method": "HSE06 plus r²SCAN's spin–orbit shift", "band_gap_eV": 0.64}}, "structure_before_relaxing": {"lattice_angstrom": [[7.6876, 0.0, 0.0], [-3.8438, 6.6577, 0.0], [0.0, 0.0, 25.92]], "symbols": ["Ta", "I", "I", "Te", "I", "I", "I", "Ta", "Ta", "I", "I", "Ta", "Ta", "I", "Te", "I", "Ta", "I", "I", "I", "I", "I"], "positions_angstrom": [[1.507, 0.87, 9.07], [0.0, 2.227, 7.197], [1.905, 3.339, 10.587], [0.0, 0.0, 11.186], [3.844, 2.219, 7.617], [-1.915, 5.544, 7.197], [0.0, 6.638, 10.587], [3.844, 4.918, 9.07], [6.181, 0.87, 9.07], [-1.905, 3.339, 10.587], [1.915, 5.544, 7.197], [0.0, 1.74, 16.607], [2.337, 5.788, 16.607], [5.748, 3.319, 18.124], [0.0, 0.0, 18.722], [5.759, 1.113, 14.734], [-2.337, 5.788, 16.607], [1.939, 3.319, 18.124], [0.0, 4.438, 15.154], [1.928, 1.113, 14.734], [3.844, 4.431, 14.734], [3.844, 0.02, 18.124]], "layer": [0, 0, 0, 0, 0, 0, 0, 0, 0, 0, 0, 1, 1, 1, 1, 1, 1, 1, 1, 1, 1, 1]}, "structure": {"lattice_angstrom": [[7.6186, 0.0, 0.0], [-3.8093, 6.5979, 0.0], [0.0, 0.0, 25.92]], "symbols": ["Ta", "I", "I", "Te", "I", "I", "I", "Ta", "Ta", "I", "I", "Ta", "Ta", "I", "Te", "I", "Ta", "I", "I", "I", "I", "I"], "positions_angstrom": [[1.491, 0.861, 9.309], [0.0, 2.222, 7.442], [1.882, 3.312, 10.828], [0.0, 0.0, 11.402], [3.809, 2.199, 7.851], [-1.885, 5.487, 7.442], [0.0, 6.572, 10.828], [3.809, 4.876, 9.309], [6.127, 0.861, 9.309], [-1.882, 3.312, 10.828], [1.885, 5.487, 7.442], [0.0, 1.719, 16.373], [2.32, 5.738, 16.373], [5.695, 3.288, 17.881], [0.0, 0.0, 18.48], [5.686, 1.116, 14.516], [-2.32, 5.738, 16.373], [1.924, 3.288, 17.881], [0.0, 4.399, 14.892], [1.933, 1.116, 14.516], [3.809, 4.366, 14.516], [3.809, 0.022, 17.881]], "layer": [0, 0, 0, 0, 0, 0, 0, 0, 0, 0, 0, 1, 1, 1, 1, 1, 1, 1, 1, 1, 1, 1]}, "run_times": ["r²SCAN+rVV10 single points, 2 runs (11 atoms): 20 to 59 s each on 16 vCPUs (AMD EPYC, Intel Xeon).", "r²SCAN+rVV10 relaxation of the lattice in the DFT code, 2 runs (22 atoms): 310 to 659 s each on 16 vCPUs (AMD EPYC).", "r²SCAN+rVV10 relaxation, 3 runs (11 to 22 atoms): 41 to 101 s each on 16 vCPUs (AMD EPYC).", "r²SCAN+rVV10 single points, 9 runs (22 atoms): 160 to 878 s each on 16 vCPUs (AMD EPYC, Intel Xeon).", "r²SCAN+rVV10 band edges, 4 runs (11 to 22 atoms): 18 to 38 s each on 16 vCPUs (AMD EPYC, Intel Xeon).", "r²SCAN spin–orbit band edges (11 atoms): 98 s on 16 vCPUs (AMD EPYC).", "HSE06 band edges, 2 runs (11 to 22 atoms): 126 to 443 s each on 16 vCPUs (AMD EPYC, Intel Xeon).", "r²SCAN spin–orbit band edges (22 atoms): 286 s on 60 vCPUs (Intel Xeon)."]}